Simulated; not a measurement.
{"formula": "LaNi2Si", "space_group": "Cmcm", "property": "Bader charges", "method": {"name": "r²SCAN, with Bader's analysis of the density", "program": "our DFT code", "known_error": "In our tests on over 100 crystals, our DFT code's and VASP's mean charges of an element differed by 0.01 e in the median, and by about 0.3 e at most, in perchlorates, where our DFT code's match a calculation with all the electrons."}, "notes": ["Sites are numbered by element in the order of the structure's list, and are given only where an element's atoms differ by 0.05 e or more.", "A Bader charge is not an oxidation state: in a salt it's usually smaller, and in an alloy it also counts how the atoms share the space.", "Our own script averages the atoms' charges, and gives any maximum of the density on a bond between two like atoms of a non-metal or metalloid to those atoms.", "Electrons between the atoms, as in an electride, count as an atom's unless the density has a maximum there."], "structure": {"cell": {"a": 4.035, "b": 17.114, "c": 3.981}, "sites": [["La", "4c", 0, 0.1022, 0.25], ["Ni", "4c", 0, 0.4579, 0.25], ["Ni", "4c", 0, 0.7515, 0.25], ["Si", "4c", 0, 0.3172, 0.25]], "relaxed_in": "r²SCAN", "starting_structure": "a calculated one from the Open Quantum Materials Database"}, "values": {"mean_charges_e": {"La": 1.46, "Ni": -0.67, "Si": -0.13}, "charges_of_unlike_sites_e": {"Ni1": -0.78, "Ni2": -0.55}, "mean_basin_volumes_Å3": {"La": 20.9, "Ni": 16.2, "Si": 15.6}}, "ground_state": {"method": "r²SCAN", "program": "our DFT code", "energy_above_hull_meV_per_atom": 40, "magnetic_order": "none"}, "notes_on_the_results": {"notes": ["The remaining notes are on the crystal's structure and ground state.", "The crystal lies 40 meV per atom above another structure of this formula, a measured one (COD 7245810) in space group R-3m."]}, "run_times": {"this_property": ["Our DFT code, r²SCAN single point with Bader charges (8 atoms, 630 k-points): 72 s on 4 vCPUs (Intel Xeon)."]}}